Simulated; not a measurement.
{"formula": "CdIrCl6", "space_group": "C2", "property": "magnetic moments under pressure", "method": {"name": "r²SCAN+rVV10, from cells of slightly less and more volume with the shape and atoms relaxed, at 0 K", "program": "dft", "known_error": "In our tests of r²SCAN on three strongly magnetic metals, the net moment's fall with pressure was within 12% of the measured one in two of them, but three times too small in YFe₂, and in 29 crystals whose d ln m/d ln V was 1 or more, another meta-GGA found no magnetic order in half, and typically differed by a factor of two in the rest."}, "notes": ["Its molecules, chains or layers are only weakly bound to one another, so the modulus, and any slope per GPa, is rough.", "The remaining notes are on the crystal's structure and ground state.", "The ground state's two gaps alone don't show whether spin–orbit coupling has inverted the bands.", "Without a U, r²SCAN+rVV10 can turn an insulating oxide or halide with moments into a metal.", "The magnetic orders were compared without spin–orbit coupling, which is strong on Ir, and can change which is lowest.", "r²SCAN+rVV10 can give a metal moments that are too large, or that the real one lacks, and can choose the wrong order."], "caution": "Some of these results are doubtful; see the notes after them.", "structure": {"cell": {"a": 6.331, "b": 11.017, "c": 5.978, "beta": 110.72}, "sites": [["Cd", "2a", 0, 0, 0], ["Ir", "2a", 0, 0.3306, 0], ["Cl", "4c", 0.2229, 0.3292, 0.7652], ["Cl", "4c", 0.2293, 0.1823, 0.2458], ["Cl", "4c", 0.2273, 0.4806, 0.2436]], "relaxed_in": "r²SCAN+rVV10", "starting_structure": "a guess, made by putting other elements into another crystal's structure, and relaxing or resizing it with learned potentials"}, "values": {"log_moment_slope_with_log_volume": 0.06, "hydrostatic_bulk_modulus_GPa": 19.1}, "ground_state": {"method": "r²SCAN+rVV10", "program": "dft", "energy_above_hull_meV_per_atom": 0, "magnetic_order": "ferromagnetic", "kind_of_order_is_decided_in_this_method": false}, "notes_on_the_results": {"notes": ["With 2% less and more volume (steps of 0.02 in ln V), and the shape and atoms relaxed, in the same magnetic order, the pressure changes by +0.42 and −0.35 GPa, which is a bulk modulus of 19.1 GPa. Each 1% of volume changes a by 0.26%, b by 0.21% and c by 0.47%, and the angles too.", "The integral of the spin density's size, which is 0.13 μB per atom, changes by −0.13% when squeezed and by +0.13% when stretched, so d ln m/d ln V is 0.06. The net moment doesn't change.", "In this method a strain lowers the structure's energy, so it is mechanically unstable, and these results are for it with its symmetry kept.", "Spin–orbit coupling may invert the bands, and these values, which leave it out, could then be far off.", "The remaining notes are on the crystal's structure and ground state.", "The magnetic order is undecided, since the lowest states are too close to rank with confidence.", "Spin–orbit coupling takes the ground state's largest spin moment from 0.48 to 0.33 μB."]}, "run_times": {"this_property": ["r²SCAN+rVV10 relaxation in a fixed cell, 9 runs (8 atoms, 525 k-points, spin-polarised): from 17 s to 2.8 min (both of those: 1 step) on 16 vCPUs, summing to 15 min."]}}